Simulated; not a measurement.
{"formula": "La3YO6", "space_group": "Ia-3", "property": "barrier to an ion's migration", "of": {"ion": "La", "charge": 3, "mechanism": "interstitial", "path": "the easiest"}, "method": {"name": "HSE06 in a supercell, on paths from nudged elastic bands in the learned potential PET-MAD", "program": "The DFT code, with UPET 0.3.1 and ASE 3.30 for the paths", "known_error": "In our tests on 21 barriers of charged defects in insulators, nearly all of them vacancies, HSE06 missed the measured one by 0.16 eV on average and was too low in 17, where r²SCAN missed by 0.13 eV; none of those had a charge of over 2, for which supercells err more."}, "notes": ["The barrier is the least energy, above the lowest form of one isolated interstitial, at which the hops that were found join into an endless path. The energy to make the interstitial, its binding to other defects, and zero-point motion are left out.", "The potential's own values and the hops' lengths come from structures that the learned potential PET-MAD relaxed and DFT didn't. The potential was trained on r²SCAN, and has no notion of charge.", "HSE06 samples the supercell's whole zone with one special k-point.", "Within one search, any second potential only recalculates the energies, with no atom moved, and its figures aren't given here.", "The search follows a limited number of forms and hops, and can miss a lower path.", "Fixed settings of the search for hops, unless a run says otherwise: BFGS relaxes the defect's forms to 0.015 eV/Å or for 150 steps, whichever comes first. A band starts with 5 to 9 images between its ends, and has springs of 1 eV/Å² and the improved tangent. FIRE moves it to 0.3 eV/Å or for 25 steps, and then, with its top image climbing and looser limits for the others, to 0.04 eV/Å or for 80 steps. A band that passes a resting place is split there. A top image that hasn't settled is then moved on its own, by BFGS. A hop is given up if its ends relax to other places, if over 0.12 eV/Å is left on its top image, or if an atom jumps over 2.2 Å between images. In a larger cell BFGS relaxes each form and saddle to 0.01 eV/Å or for 110 steps, with a saddle kept from moving along its band. Any band still running 120 minutes into the search is stopped, and so is any relaxation at 180 minutes.", "Fixed settings of DFT's correction of a hop: it takes up to 10 quasi-Newton steps, which start from the potential's force constants and move no atom over 0.2 Å. They end once the next is predicted to change the energy by under 0.02 eV, or 0.06 after the last that is allowed, and that change is added. A saddle whose first forces reach 0.15 eV/Å (rms) is also tested by a step off it, if any step is left. HSE06 takes its own such steps after the semilocal functional's, from that one's geometry and force constants wherever it has settled the cell.", "The remaining notes are on the crystal's structure and ground state.", "The gap in r²SCAN is typically 20 to 30% too narrow, by our tests."], "caution": "Some of these results are doubtful; see the notes after them.", "values": {"barrier_eV": 1.04, "path_crosses_the_crystal": "in all three directions", "hops_calculated_in_DFT": [{"between": "form A and form B", "length_Å": 2.38, "direction": "along ⟨111⟩", "saddle_above_the_lowest_form_eV": 1.04}], "neighbours_of_the_moving_ion": {"at_the_limiting_saddle": "3 O at 2.18 to 2.25 Å, 1 more O at 2.66 Å and 1 Y at 2.97 Å", "nearest_other_atom_there": "O at 3.01 Å", "nearest_O_there_had_they_not_moved": "1.82 to 2.27 Å"}, "by_the_learned_potential_alone": {"barrier_without_size_correction_eV": null, "energies_along_the_limiting_hop_without_size_correction_eV": [0.0, 0.37, 0.72, 1.0, 0.79, 0.51, 0.41], "limiting_hop_bows_by_Å": 0.3}}, "structure": {"cell": {"a": 11.192}, "sites": [["La", "24d", 0.2815, 0, 0.25], ["Y", "8a", 0, 0, 0], ["O", "48e", 0.0954, 0.1343, 0.6266]], "relaxed_in": "r²SCAN", "starting_structure": "an ordered model of a disordered alloy, made by putting other elements into a structure from the Materials Project or the Crystallography Open Database and relaxing it with the learned potential PET-OMat"}, "ground_state": {"method": "r²SCAN", "program": "dft", "energy_above_hull_meV_per_atom": 23, "magnetic_order": "none"}, "notes_on_the_results": {"notes": ["The supercell has 80 atoms and repeats every 11.2 Å, with the crystal's lattice held. The interstitial is made by adding La³⁺, against a uniform background charge, so no polaron goes with it. A real interstitial may take a lower charge than that. The lattice is r²SCAN's, and HSE06's own could give another barrier. The potential has no notion of charge, so its own energies may be those of another charge.", "As the potential relaxes it in this supercell, without DFT, the interstitial can rest in several forms. Form A is at (0.13, 0.13, 0.13), with 6 O at 2.36 to 2.54 Å and 1 Y at 2.99 Å. Form B, which is 0.41 eV higher, is at (0.00, 0.25, 0.01), with 6 O at 2.24 to 2.62 Å and 2 Y at 3.12 Å.", "The barrier isn't corrected for the strain between the defect and its periodic copies, which is often worth 0.1 eV. The potential's correction, from a cell of 320 atoms (19.4 Å), wasn't applied, since its energies, on structures that it relaxed and DFT didn't, shift there against each other by up to 0.36 eV, which is more than strain would explain, so the cell's size may matter more than usual.", "For comparison, r²SCAN by the DFT code puts the limiting saddle 1.06 eV above the same form of the interstitial, in the same supercell, where HSE06 has 1.04.", "On the interstitial as r²SCAN had relaxed it, HSE06 found forces of 0.08 eV/Å (rms), and took 1 step, which moved atoms by up to 0.03 Å. On the saddle as r²SCAN had relaxed it, HSE06 found forces of 0.08 eV/Å (rms), and took 1 step, which moved atoms by up to 0.07 Å.", "The potential's own barrier has no value, since the interstitial's forms shift against each other by 0.24 eV between supercells of 80 and 320 atoms. Taken as they stand, its energies give 1.00 eV in this supercell.", "The remaining notes are on the crystal's structure and ground state.", "Another structure of this formula, one built by analogy in space group R-3, lies 20 meV per atom below the crystal."]}, "run_times": {"this_property": ["HSE06 single point, 5 runs: from 18 s (40 atoms, 2 k-points) to 78 s (81 atoms, 1 k-point, charged cell) on 16 vCPUs (AMD EPYC), summing to 4.8 min.", "r²SCAN single point, 7 runs: from 11 s (40 atoms, 2 k-points) to 46 s (81 atoms, 1 k-point, charged cell) on 4 vCPUs (AMD EPYC), summing to 4.3 min.", "The learned potential PET-MAD, relaxations and nudged elastic bands for an interstitial's hops (81 atoms, at least 1 path, minima and saddles relaxed again with 321 atoms): 3.0 min on 16 vCPUs (AMD EPYC).", "The learned potential PET-MAD, finite-difference Hessian to precondition DFT's steps, 2 runs (81 atoms): 1.8 min each on 4 vCPUs (AMD EPYC).", "Together these used 2.6 vCPU-hours."]}}